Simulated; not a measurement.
{"step": "Si–H + H in a bond of the channel → bare Si + H₂, in a cell of charge +1", "site": "a dangling bond on Si, backed by three Si (a model of the Pb1 centre)", "place": "1.1 Å into the Si from interface 2, Si(001) under SiO₂", "stack": "SiO₂ on Si(001) (model 2)", "series": ["H that takes the H off one passivated site (at H139, a dangling bond on Si, backed by three Si (a model of the Pb1 centre)) in a stack of SiO₂ on Si(001) (model 2), by that H", "the step X–H + H in a bond of the channel → bare X + H₂, in a cell of charge +1 (X is the site's own atom), at the dangling bonds in a stack of SiO₂ on Si(001) (model 2)"], "model": "The clean cell has 257 atoms and is 12.2 × 12.2 Å in the plane. It repeats 18 Å of Si and 12 Å of amorphous SiO₂, with no vacuum. In the plane the Si has r²SCAN's lattice constant (a = 5.444 Å). The film is one small, fully bonded network of about 2.2 g/cm³, which stands in for the glass. The channel's atoms with one, two and three bonds to O number 5, 4 and 3 at interface 1, and 3, 4 and 5 at interface 2. The cell is one of 48 networks that were annealed by switching bonds under a model of springs, with six H atoms on chosen sorts of site. The learned potential PET-MAD relaxed the lowest, and r²SCAN chose among eight for a low energy, a clean gap, a small field in the channel and a usual density. The cell was aged until 47 anneals and pushes with PET-MAD proposed nothing that r²SCAN put 0.01 eV lower. r²SCAN then relaxed its atoms and its period. A real interface has many local structures, and this is only one.", "method": "Plane-wave PAW DFT in our DFT code, with waves that fade out about a cutoff of 510 eV and end at 561, the one k-point (¼, ¼, ¼) and 0.01 eV of Gaussian smearing. A model of springs sketched routes for this step, with its possible partners and the sides from which they meet. A learned potential followed those, and proposed 3 routes. The meta-GGA r²SCAN took a single point at each one's top, and relaxed the ends of the lowest 2, with all atoms free in a fixed lattice. It ran a climbing-image nudged elastic band of five inner images on 2 of them, and the one with about the lowest top is given, with a preference for the named bonds and for low ends. The screened hybrid HSE06 then relaxed that route's ends and band again. The values in the double range-separated hybrid HISS are single points on HSE06's structures. A charge's periodic images are removed by this study's own solution of Komsa and Pasquarello's model for layered dielectrics. A band edge is the bulk's in the same functional, lined up by the potential in its layer. Every functional's start, top and end were solved with a search for lower electronic states. This is one step at one site of one model, and another mechanism can be lower. The energies have no vibrations, tunnelling or temperature.", "known_errors": "Against 10 measured activation energies of H₂'s reaction with dangling bonds and of the H's loss, with zero-point terms, HSE06 was 0.35 eV off on average (16% of their size). That missed our marks, but beat predicting no change between like cases. The others' mean misses were: HISS 0.36 eV (17%), r²SCAN 0.39 eV (18%). At the Si and Ge of a channel, its barriers counted from H₂ in the gas were on average 0.33 eV too low (21%), and its energies to free an H atom 0.48 eV too high (18%). Some of the measured barriers count from H₂ dissolved in the oxide, which could move that first error by 0.1 eV (6%) either way. Those are all in Si, SiGe, SiC or SiO₂, and no other material's, passivant's or step's energy was checked. This stack's HSE06 barrier for holes from Si into amorphous SiO₂, as a mean over its interfaces, is 0.73 eV (16%) under the median of 4 laboratories' measurements. This stack's HSE06 barrier for electrons from the valence edge of Si into amorphous SiO₂, as a mean over its interfaces, is 0.51 eV (12%) under the median of 2 laboratories' measurements. In 162 cases drawn at random, a wider search from another seed found a top over 0.1 eV lower in r²SCAN for 11, by up to 1.05 eV (65% of its barrier). In 124 cases, VASP's r²SCAN barrier on the same structures differed by 0.01 eV on average (0.9%). A site alone was relaxed once from the clean stack's structure, with no search for lower forms. ", "notes": ["In HSE06 the program warned that an end may lie above its minimum, which would make the barrier from it too low."], "conventions": "The reaction energy is the end's less the start's. Each is this route's own local minimum, with the reactants or the products side by side, and their lowest form can lie well under it. Atoms keep their numbers in the clean stack, but for added ones and the site's own H, which follow those, and z runs across the layers. Each near atom is given in one periodic image, so a bond may cross the cell's edge. An IAO charge is an atom's charge in our DFT code's intrinsic atomic orbitals. This thin cell's gap is wider than the bulk's, so it can hold a carrier on atoms that it would leave in a thick layer.", "bonds_in_HSE06": {"broken": ["Si10–H258", "Si10–H259", "Si11–H259"], "formed": ["Si10–Si11", "H258–H259"]}, "barrier_eV": {"HSE06": 0.88, "HISS": 1.04, "r²SCAN": 0.87}, "reverse_barrier_eV": {"HSE06": 0.42, "HISS": 0.44, "r²SCAN": 0.51}, "reaction_energy_eV": {"HSE06": 0.46, "HISS": 0.6, "r²SCAN": 0.37}, "eV over the neutral dangling bond alone, H₂ in the gas and a hole at the valence edge of Si": {"start": {"HSE06": -0.33, "HISS": -0.59, "r²SCAN": -0.06}, "top": {"HSE06": 0.55, "HISS": 0.44, "r²SCAN": 0.81}, "end": {"HSE06": 0.13, "HISS": 0.0, "r²SCAN": 0.3}}, "agreement_of_the_functionals": {"spread_of_the_barrier": "0.17 eV, or 19% of HSE06's barrier", "all_give_the_reaction_energy_one_sign": true}, "paths": {"HSE06": {"distance_along_it_angstrom": [0.0, 1.24, 2.18, 2.57, 3.49, 4.58, 5.21], "uncorrected_energy_eV": [0.0, 0.87, 0.45, 0.45, 0.55, 0.49, 0.46], "lengths_angstrom": {"Si10–Si11": [3.13, 2.46, 2.33, 2.33, 2.31, 2.29, 2.29], "Si10–H258": [1.46, 1.56, 1.71, 1.75, 2.21, 2.99, 2.73], "Si10–H259": [1.61, 1.59, 1.81, 1.84, 2.26, 2.78, 3.27], "Si11–H259": [1.62, 2.05, 2.92, 3.01, 3.24, 3.69, 4.27], "Si22–H259": [3.18, 3.42, 4.16, 4.17, 4.0, 4.06, 4.52], "H258–H259": [2.2, 1.1, 0.82, 0.81, 0.76, 0.74, 0.75]}}, "r²SCAN": {"distance_along_it_angstrom": [0.0, 1.28, 2.04, 2.64, 3.49, 4.25, 5.04], "uncorrected_energy_eV": [0.0, 0.87, 0.53, 0.51, 0.53, 0.42, 0.38], "lengths_angstrom": {"Si10–Si11": [3.14, 2.45, 2.33, 2.32, 2.3, 2.29, 2.29], "Si10–H258": [1.47, 1.57, 1.73, 1.8, 2.31, 2.77, 2.75], "Si10–H259": [1.61, 1.59, 1.79, 1.89, 2.32, 2.79, 3.32], "Si11–H259": [1.62, 2.08, 2.81, 3.05, 3.27, 3.65, 4.39], "Si22–H259": [3.17, 3.43, 4.0, 4.14, 3.99, 4.05, 4.65], "H258–H259": [2.22, 1.09, 0.81, 0.8, 0.75, 0.74, 0.74]}}}, "hydrogen's_vibrations_in_r²SCAN": {"moving_atoms_with_all_others_held": ["H258", "H259"], "harmonic_modes_per_cm": {"start": [466, 583, 673, 802, 1947, 2286], "top": ["990i", 473, 645, 808, 1794, 1939], "end": [204, 255, 345, 379, 467, 4362]}, "zero_point_energy_to_add_eV": {"barrier": {"H": -0.068, "D": -0.048}, "reverse_barrier": {"H": -0.022, "D": -0.016}, "reaction_energy": {"H": -0.046, "D": -0.033}}}, "rates": {"about": "Estimates as (kT/h) exp(−barrier/kT), with any zero-point term above, and with no entropy or tunnelling. They are for atoms that already lie as at that end, so the supply of a reactant isn't in them. A barrier under 0.15 eV has none, nor has a path with no top between its ends, or an end that is held or that lies over a dip. The isotope ratio is from the harmonic partition functions of the modes above. An error of 0.1 eV is a factor of 18 at 125 °C, and of 6 at 400 °C.", "forward at 125 °C": {"log10_per_second": {"HSE06": 2.6, "HISS": 0.6, "r²SCAN": 2.8}, "spread_in_decades": 2.2, "rate_over_that_with_D_for_every_moving_H": 2.0}, "forward at 400 °C": {"log10_per_second": {"HSE06": 7.1, "HISS": 5.9, "r²SCAN": 7.1}, "spread_in_decades": 1.2, "rate_over_that_with_D_for_every_moving_H": 1.7}, "reverse at 125 °C": {"log10_per_second": {"HSE06": 7.9, "HISS": 7.6, "r²SCAN": 6.7}, "spread_in_decades": 1.2, "rate_over_that_with_D_for_every_moving_H": 2.3}, "reverse at 400 °C": {"log10_per_second": {"HSE06": 10.2, "HISS": 10.0, "r²SCAN": 9.5}, "spread_in_decades": 0.7, "rate_over_that_with_D_for_every_moving_H": 2.1}}, "electrons_in_HSE06": {"gap of Si, eV": 1.13, "start": {"iao_charges": {"H258": -0.07, "H259": -0.13, "Si10": 0.27, "Si11": 0.21, "Si22": -0.11}, "localised orbitals over the valence edge of Si": [{"eV": 1.26, "spin": "both", "filling": 0.0, "largest_shares": {"Si11": 0.11, "Si10": 0.08, "H259": 0.05, "Si34": 0.03}}]}, "top": {"iao_charges": {"H258": 0.03, "H259": 0.15, "Si10": 0.08, "Si11": 0.0, "Si22": -0.1}}, "end": {"iao_charges": {"H258": -0.05, "H259": 0.05, "Si10": 0.16, "Si11": -0.01, "Si22": -0.1}, "localised orbitals over the valence edge of Si": [{"eV": 0.33, "spin": "both", "filling": 0.0, "largest_shares": {"Si10": 0.4}}]}}, "ends_in_HSE06": {"start": [{"atom": "H258", "bonds_angstrom": {"Si10": 1.465}}, {"atom": "H259", "bonds_angstrom": {"Si10": 1.609, "Si11": 1.616}, "bond_angles_degrees": [152.3]}, {"atom": "Si10", "bonds_angstrom": {"H258": 1.465, "H259": 1.609, "Si20": 2.328, "Si6": 2.406}, "bond_angles_degrees": [91.0, 101.3, 105.1, 108.7, 121.7, 121.9]}, {"atom": "Si11", "bonds_angstrom": {"H259": 1.616, "Si29": 2.301, "Si175": 2.319, "Si22": 2.341}, "bond_angles_degrees": [93.0, 102.9, 105.5, 108.3, 119.2, 124.2]}, {"atom": "Si22", "bonds_angstrom": {"Si11": 2.341, "Si31": 2.352, "Si34": 2.355, "Si14": 2.378}, "bond_angles_degrees": [99.0, 103.7, 108.3, 109.8, 117.6, 118.2]}], "end": [{"atom": "H258", "bonds_angstrom": {"H259": 0.746}}, {"atom": "H259", "bonds_angstrom": {"H258": 0.746}}, {"atom": "Si10", "bonds_angstrom": {"Si11": 2.291, "Si20": 2.331, "Si6": 2.443}, "bond_angles_degrees": [111.7, 116.1, 121.9]}, {"atom": "Si11", "bonds_angstrom": {"Si10": 2.291, "Si175": 2.327, "Si22": 2.356, "Si29": 2.359}, "bond_angles_degrees": [91.6, 97.3, 109.0, 115.1, 117.8, 120.5]}, {"atom": "Si22", "bonds_angstrom": {"Si31": 2.347, "Si34": 2.352, "Si11": 2.356, "Si14": 2.38}, "bond_angles_degrees": [102.8, 105.3, 107.5, 109.3, 114.5, 117.1]}]}, "near_atoms_in_HSE06_angstrom": {"start": {"H259": [-0.44, -0.27, 0.68], "H258": [-0.18, 1.26, -0.88], "Si10": [-1.27, 0.96, 0.05], "Si11": [-0.11, -1.32, 1.86], "O185": [0.7, -0.76, -1.93], "Si149": [1.12, -2.26, -1.41], "Si175": [-0.06, -3.13, 0.41], "Si174": [0.9, 0.35, -3.13], "Si20": [-1.29, 2.58, 1.72], "Si6": [-3.28, -0.15, -0.66], "Si22": [1.78, -0.46, 2.96], "O217": [-0.35, 1.42, -3.24], "O212": [2.89, 1.95, 1.09], "O193": [2.23, 1.21, -2.79], "O213": [3.81, -0.34, 0.27], "Si14": [3.48, 0.51, 1.61], "O227": [-3.27, -0.47, -2.24], "Si29": [-2.03, -1.68, 3.06], "O178": [-2.3, 2.69, -1.89], "O138": [-3.5, -1.53, 0.14], "Si125": [-1.23, 2.8, -3.14], "Si12": [2.44, 3.42, 1.65], "O137": [-4.52, 0.74, -0.13], "Si31": [1.13, 1.3, 4.39], "O181": [1.96, 4.26, 0.34], "Si169": [-1.36, 4.54, 0.48], "O232": [-0.35, 4.12, -2.84], "Si34": [2.33, -2.33, 4.28]}, "top, those over 0.1 Å from the start": {"H259": [0.0, 0.0, 0.0], "H258": [-0.3, 0.85, -0.64], "Si10": [-1.38, 0.64, 0.46], "Si11": [-0.19, -1.12, 1.7], "Si6": [-3.35, -0.27, -0.6], "O138": [-3.76, -1.64, 0.11]}, "end, those over 0.1 Å from the start": {"H259": [1.19, 2.06, -0.78], "H258": [0.46, 2.15, -0.65], "Si10": [-1.33, 0.48, 0.57], "Si11": [-0.16, -1.13, 1.7], "O185": [0.66, -0.69, -1.85], "Si20": [-1.22, 2.54, 1.65], "Si6": [-3.34, -0.27, -0.59], "O138": [-3.79, -1.65, 0.11]}}, "other_routes_in_r²SCAN": ["Its top lies 0.02 eV over the given one's."], "run_times": ["r²SCAN relaxation in our DFT code (257 atoms): 65 s on 16 vCPUs (AMD EPYC).", "r²SCAN single point with a search for lower states in our DFT code, 5 runs (256 to 258 atoms): 113 to 272 s each on 16 vCPUs (AMD EPYC, Intel Xeon).", "sketches of the reaction's routes from a model of springs: 4 s on 2 vCPUs (Intel Xeon).", "searches for saddles and their ends with a learned potential, and not DFT (258 atoms): 42 s on one shared H100.", "r²SCAN single point in our DFT code, 3 runs (258 atoms): 42 to 52 s each on 16 vCPUs (AMD EPYC, Intel Xeon).", "r²SCAN relaxation of a reaction's end in our DFT code, 5 runs (256 to 258 atoms): 95 to 257 s each on 16 vCPUs (AMD EPYC, Intel Xeon).", "r²SCAN elastic band in our DFT code, 2 runs (258 atoms): 955 to 2,271 s each on 16 vCPUs (Intel Xeon).", "HSE06 relaxation in our DFT code (257 atoms): 22 s on one H200.", "HSE06 single point with a search for lower states in our DFT code, 5 runs (256 to 258 atoms): 31 to 37 s each on one H200.", "HSE06 relaxation of a reaction's end in our DFT code, 3 runs (256 to 258 atoms): 13 to 26 s each on one H200.", "HSE06 elastic band in our DFT code (258 atoms): 94 s on one H200.", "HISS single point with a search for lower states in our DFT code, 5 runs (256 to 258 atoms): 46 to 78 s each on one H200.", "r²SCAN displacements of hydrogen in our DFT code, 3 runs (258 atoms): 211 to 644 s each on 16 vCPUs (AMD EPYC, Intel Xeon)."]}